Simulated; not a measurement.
{"formula": "Mg2TaN3", "space_group": "Cmc2_1", "property": "lattice thermal conductivity", "of": {"temperature_K": 600}, "method": {"name": "the phonons' Boltzmann equation with three-phonon, four-phonon and isotope scattering, and wave-like tunnelling between branches, on forces from r²SCAN", "program": "The DFT code, phono3py 4.13 and FourPhonon 1.3, with our own scripts for the force constants", "known_error": "In our test of r²SCAN near 300 K on 44 crystals that are bonded in three dimensions, it lay typically 13% above single crystals' measured values and 50% above polycrystals', and one in ten was off by a factor of 2."}, "notes": ["The conductivity is a mean over directions, for the perfect lattice as it is at 0 K, whether or not that survives to this temperature.", "The force constants were fitted to the forces in 118 randomly displaced supercells, with Born charges found by perturbation theory with r²SCAN.", "The strongest bonds set the cubic forces' share, which says little of a loosely held atom.", "The carriers' medians are weighted by the heat that each mode carries, and that of the free path needn't be the product of the other two. These medians follow whichever modes still carry the heat, so more scattering can raise them.", "Branches are counted from the lowest at each wavevector.", "The phonons' mesh has 810 wavevectors, and a listed mode's share of the heat is that of all its equivalent wavevectors together. The modes nearest Γ also stand for the longer waves that the mesh misses, so their shares, and those of the lowest frequencies, depend on the mesh.", "Tunnelling between branches is in the conductivity, and is left out of the shares of the heat and of the medians.", "The crystal is taken as perfectly ordered, and any mixing of its elements on one kind of site, as in a solid solution, would usually lower the conductivity, and greatly if their masses differ widely.", "Wavevectors q are in the reciprocal axes of the conventional cell.", "The values leave out spin–orbit coupling.", "The remaining notes are on the crystal's structure and ground state.", "The gap in r²SCAN is typically 20 to 30% too narrow, by our tests."], "structure": {"cell": {"a": 10.123, "b": 5.94, "c": 5.259}, "sites": [["Mg", "8b", 0.1696, 0.1612, 0], ["Ta", "4a", 0, 0.3321, 0.4995], ["N", "4a", 0, 0.3498, 0.876], ["N", "8b", 0.1557, 0.176, 0.3994]], "relaxed_in": "r²SCAN", "starting_structure": "a calculated one from the Materials Project"}, "values": {"conductivity_W_per_m_K": 15, "conductivity_by_axis_W_per_m_K": {"a": 14, "b": 14, "c": 17}, "isotopically_pure_conductivity_W_per_m_K": 15, "conductivity_in_100_nm_grains_W_per_m_K": 8.5, "conductivity_by_axis_within_one_100_nm_grain_W_per_m_K": {"a": 7.0, "b": 7.2, "c": 11}, "frequency_below_which_heat_is_carried_in_100_nm_grains_cm-1": {"50%": 93, "90%": 285}, "percent_of_heat_by_the_lowest_three_branches_in_100_nm_grains": 60, "lattice_thermal_diffusivity_mm2_per_s": 5.3, "isochoric_heat_capacity_MJ_per_m3_K": 2.85, "heat_carriers": {"median_free_path_nm": 77, "median_speed_km_per_s": 3.3, "median_lifetime_ps": 23, "percent_of_heat_capacity_that_carries_half_the_heat": 0.94}, "frequency_below_which_heat_is_carried_cm-1": {"50%": 68, "90%": 239}, "percent_of_heat_by_frequency_cm-1": {"0 to 50": 33, "50 to 100": 40, "100 to 150": 7, "150 to 200": 5, "200 to 250": 6, "250 to 300": 4, "over 300": 5}, "percent_of_heat_by_branch": {"1": 27, "2": 31, "3": 20, "4": 1, "5": 2, "6": 2, "7 to 36": 17}, "modes_that_carry_the_most_heat": [{"branch": 3, "at": "q = (0, 1/9, 0)", "equivalent_wavevectors": 2, "frequency_cm-1": 39, "speed_km_per_s": 6.2, "lifetime_ps": 100, "percent_of_heat": 2.9}, {"branch": 1, "at": "q = (1/5, 1/9, 0)", "equivalent_wavevectors": 4, "frequency_cm-1": 31, "speed_km_per_s": 3.4, "lifetime_ps": 160, "percent_of_heat": 2.6}, {"branch": 2, "at": "q = (1/5, 1/9, 1/9)", "equivalent_wavevectors": 8, "frequency_cm-1": 40, "speed_km_per_s": 3.5, "lifetime_ps": 71, "percent_of_heat": 2.1}, {"branch": 3, "at": "q = (1/5, 1/9, 0)", "equivalent_wavevectors": 4, "frequency_cm-1": 55, "speed_km_per_s": 5.8, "lifetime_ps": 43, "percent_of_heat": 1.9}, {"branch": 2, "at": "q = (1/5, 1/9, 0)", "equivalent_wavevectors": 4, "frequency_cm-1": 33, "speed_km_per_s": 3.5, "lifetime_ps": 100, "percent_of_heat": 1.8}, {"branch": 3, "at": "q = (1/5, 1/9, 1/9)", "equivalent_wavevectors": 8, "frequency_cm-1": 68, "speed_km_per_s": 5.6, "lifetime_ps": 23, "percent_of_heat": 1.8}, {"branch": 2, "at": "q = (0, 1/9, 0)", "equivalent_wavevectors": 2, "frequency_cm-1": 22, "speed_km_per_s": 3.6, "lifetime_ps": 170, "percent_of_heat": 1.7}, {"branch": 3, "at": "q = (1/5, 0, 0)", "equivalent_wavevectors": 2, "frequency_cm-1": 41, "speed_km_per_s": 6.1, "lifetime_ps": 57, "percent_of_heat": 1.7}], "heat_capacity_weighted_anharmonic_linewidth_percent_of_frequency": 1.4, "cubic_forces_at_classical_thermal_displacements_percent_of_harmonic": 20, "four_phonon_percent_of_heat_carrying_phonons_scattering": 5, "tunnelling_percent_of_conductivity": 2}, "ground_state": {"method": "r²SCAN", "program": "dft", "energy_above_hull_meV_per_atom": 53, "magnetic_order": "none"}, "notes_on_the_results": {"notes": ["The conductivity would be 6% higher without four-phonon scattering, and 2% lower in the relaxation-time approximation.", "Our own correction for the longest sound waves, which phono3py's mesh samples poorly, gives 12% of the conductivity.", "The grains' walls are taken to scatter every phonon. The conductivity in grains includes 0.28 W/(m K) of tunnelling, which was calculated again with the walls' scattering added to the modes' widths. The values by axis within one grain include tunnelling.", "By the fitted force constants, the lowest optical mode at Γ is 135 cm⁻¹, moving the atoms mostly along a, with 82% of its kinetic energy on Ta and 10% on N; and the lowest mode of the waves that double the cell, at the zone-boundary point q = (1, 0, 0), is 92 cm⁻¹, moving the atoms mostly along b, with 83% of its kinetic energy on Ta and 11% on N. A mode can be low because its atoms are heavy, so these shares needn't show which atom is held most loosely.", "A separate calculation of its harmonic spectrum, by frozen waves, found no imaginary mode at its own wavevectors.", "The remaining notes are on the crystal's structure and ground state.", "The crystal lies 53 meV per atom above another structure of this formula, one built by analogy with a form of Mg₂NbN₃, in space group C2/m."]}, "run_times": {"this_property": ["Drawing of randomly displaced supercells: 1 s on 4 vCPUs (AMD EPYC).", "r²SCAN single point, 68 runs: from 10 s (36 atoms, 6 k-points) to 29 s (48 atoms, 9 k-points) on 4 vCPUs (AMD EPYC), summing to 20 min.", "r²SCAN single point, 54 runs: from 5 s (60 atoms, 6 k-points) to 12 s (60 atoms, 2×2×2 k-mesh) on 16 vCPUs (AMD EPYC), summing to 7.9 min.", "r²SCAN DFPT permittivity and Born charges with their ground state (12 atoms, 72 k-points, further k-points of its own for the field's response): 12 s on 16 vCPUs (AMD EPYC).", "phono3py and FourPhonon, phonon Boltzmann transport with three-phonon scattering and randomly sampled four-phonon processes, after a fit of force constants to given forces (12 atoms, 810 three-phonon q-points): 3.9 min on 16 vCPUs (Intel Xeon).", "Together these used 4.5 vCPU-hours."]}}